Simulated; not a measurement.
{"formula": "PmPo", "space_group": "Fm-3m", "property": "relaxed structure and formation energy", "method": {"name": "r²SCAN+rVV10", "program": "our DFT code", "known_error": "On compounds with a large volume per atom in our tests, it missed measured formation enthalpies by 0.06 eV per atom and volumes by 1.7% on average."}, "notes": ["DFT took every step of the relaxation. No distortion of lower symmetry was looked for, except any that an order of spins or orbitals brings, so the crystal may be unstable against one.", "The values with spin–orbit coupling rest on a further run, with no atom moved. All the others leave it out. In our tests on six compounds, our DFT code and VASP differed by 0.01 eV per atom on average in the coupling's effect on the formation energy. The coupling's change in the states at the Fermi level is from a coarse mesh of k-points, which in our tests left it up to 0.06 per eV per atom off.", "The hull is built from a list of measured and predicted phases of these elements, in the same method. Most of those were relaxed by a learned potential and then loosely by DFT, which in a few left the potential's cell as it was.", "The density takes Pm's mass number as 145.", "The density takes Po's mass number as 209.", "The states at the Fermi level are averaged over about 0.1 eV.", "A real form can lie above another if it is made at high pressure or temperature. DFT can also misrank two forms, as r²SCAN puts rutile above anatase, and hcp Co above bcc.", "Nearly all the compounds of Po from which the hull is built are copies of like elements' compounds, so a missing competing phase is likelier than usual.", "Pm is calculated as trivalent, with its 4f electrons held in the core, so their moment and levels are left out. Its PAW file is pslibrary's, regenerated with an added f projector that was set by agreement with VASP.", "Holding 4f in the core leaves false steps in formation energy from one lanthanide to the next. The energy above the hull mostly cancels these steps. A frozen 4f shell overstates the lanthanides' contraction. In our r²SCAN tests against measured cells, insulators' volumes were typically 2% too large with Pr or Nd and 1 to 2% too small with Dy to Tm, against 0.5% too large with Y, La or Lu.", "Its values with spin–orbit coupling are our DFT code's without it, plus the changes that VASP finds in r²SCAN, since our DFT code can't add it with our PAW files that hold 4f electrons in the core."], "values": {"formation_energy_eV_per_atom": -1.292, "energy_above_hull_meV_per_atom": 36, "band_gap_eV": 0.0, "states_at_fermi_level_per_eV_per_atom": 0.63, "unenhanced_sommerfeld_coefficient_mJ_per_K2_per_mol_of_atoms": 1.48, "density_g_per_cm3": 8.82, "volume_Å3_per_atom": 33.31, "magnetic_order_without_4f_moments": "none", "formation_energy_with_spin_orbit_eV_per_atom": -1.176, "band_gap_with_spin_orbit_eV": 0.0, "states_at_fermi_level_with_spin_orbit_per_eV_per_atom": 0.64, "dimensions_of_bonding": 3, "is_polar": false, "nearest_neighbours_Å": {"Pm–Po": 3.22}, "neighbours": {"Pm": "6 Po at 3.22 Å [octahedron]", "Po": "6 Pm at 3.22 Å [octahedron]"}, "lowest_mixture_of_other_formulas": [{"formula": "Pm5Po6", "space_group": "C2/m", "share_of_atoms": 0.688, "formation_energy_eV_per_atom": -1.388, "structure_is_by_analogy": true}, {"formula": "Pm3Po2", "space_group": "Pnma", "share_of_atoms": 0.312, "formation_energy_eV_per_atom": -1.076, "structure_is_by_analogy": true}], "energy_above_that_mixture_meV_per_atom": -1}, "measured": ["Measured at an unlisted temperature: a = 6.360 Å (Kershner and Desando, Journal of Inorganic and Nuclear Chemistry 32, 2911, 1970; COD 4031187). The relaxed volume is 3.6% larger.", "Measured: volume 32.16 Å³/atom (diffraction)."], "structure": {"cell": {"a": 6.435}, "sites": [["Pm", "4a", 0, 0, 0], ["Po", "4b", 0.5, 0.5, 0.5]], "relaxed_in": "r²SCAN+rVV10", "before_relaxation": {"source": "a measured one from the Crystallography Open Database", "space_group": "Fm-3m", "cell": {"a": 6.36}, "sites": [["Pm", "4a", 0, 0, 0], ["Po", "4b", 0.5, 0.5, 0.5]]}}, "notes_on_the_results": {"notes": ["The formation energy is relative to double hcp Pm and simple cubic Po.", "The crystal lies 36 meV per atom above another structure of this formula, one built by analogy with a form of GdTe, in space group P-6m2. That structure has a formation energy of −1.328 eV per atom and 33.5 Å³ per atom, and is listed with 2 atoms in its primitive cell. On its own mesh of k-points, that structure's gap is zero in r²SCAN+rVV10 (a full calculation may find another magnetic order, and a gap that differs by about 1 eV).", "The relaxed crystal is itself among the listed phases, and the Materials Project or the COD lists a sample in its space group.", "Promethium and polonium have no stable isotopes, so this crystal is radioactive.", "No lower state came from starting with parallel spins."]}, "run_times": {"relaxation_and_ground_state": ["Our DFT code, r²SCAN+rVV10 single point, 4 runs (2 atoms): from 3 s (9×9×9 k-mesh, light settings) to 7 s (9×9×9 k-mesh, spin-polarised, light settings) on 4 vCPUs (AMD EPYC), summing to 22 s.", "Our DFT code, r²SCAN+rVV10 relaxation, 2 runs (2 atoms): 17 s (15×15×15 k-mesh, 4 steps) and 29 s (11×11×11 k-mesh, 8 steps) on 4 vCPUs (AMD EPYC).", "Our DFT code, r²SCAN+rVV10 single point with band energies (2 atoms, 9×9×9 k-mesh, bands at 132 k-points): 7 s on 4 vCPUs (AMD EPYC)."]}}